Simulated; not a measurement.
{"formula": "GaUBr5", "space_group": "C2/c", "property": "electric field gradients and quadrupole couplings", "method": {"name": "r²SCAN+U (U = 1 eV on uranium)", "program": "dft", "known_error": "In our tests on 74 crystals, none a known magnet or with a U, 83 quadrupole couplings lay typically 10% from the measured ones, but small ones can be far off, and in four salts with nearly degenerate d orbitals Fe's Mössbauer splittings were mostly 1.6 to 3 times too large."}, "notes": ["The gradients are for atoms at rest. Vzz is the tensor's principal value of largest size. A coupling is the size of eQVzz/h, for the isotope's tabulated quadrupole moment Q (Stone, IAEA, INDC(NDS)-0833, 2021). A site's number counts its element's sites in the structure's order.", "Spin–orbit coupling is left out, which can move the gradients at and beside U. In our tests it moved some heavy elements' by next to nothing, and Bi's in Bi₂Se₃ by over half.", "The gradients are those of the magnetic state, whose order, uneven filling of the orbitals or slight distortion can give a site a gradient or an asymmetry that the structure's symmetry forbids. Where it makes a site's atoms differ, the largest is given. An NQR line leaves out the hyperfine field of that order, which would split it.", "The remaining notes are on the crystal's structure and ground state.", "The ground state's moments on uranium are the spins alone, without the orbital moments that spin–orbit coupling brings. The real moments on uranium, and their order, may be quite different, or they may vanish.", "In our tests on UO₂, CeO₂ and CeF₃, the gap in r²SCAN+U was about 1 to 3 eV too narrow (against the measured gaps in Chen and Kaltsoyannis, J. Phys. Chem. C 126, 11426, 2022; Lukens et al., Chemical Science, 2023; and Itoh et al., Journal of Luminescence, 2009).", "With spin–orbit coupling a gap in r²SCAN+U is usually too narrow, so it needn't be nearer the real one than the gap without.", "r²SCAN+U can choose the wrong magnetic order, or give one to a crystal that really has none."], "caution": "The crystal's structure or ground state is in some doubt; see the notes after the results.", "values": {"sites": {"Ga": {"Vzz_1e21_V_per_m2": 1.92, "asymmetry": 0.08, "isotope": "69Ga", "quadrupole_coupling_size_MHz": 7.93, "highest_NQR_line_MHz": 3.97}, "U": {"Vzz_1e21_V_per_m2": null}, "Br1": {"Vzz_1e21_V_per_m2": 15.9, "asymmetry": 0.69, "Vzz_axis": "along c", "isotope": "79Br", "quadrupole_coupling_size_MHz": 119, "highest_NQR_line_MHz": 64.0}, "Br2": {"Vzz_1e21_V_per_m2": 13.3, "asymmetry": 0.49, "Vzz_axis": "at 24° to its shortest bond (to U)", "isotope": "79Br", "quadrupole_coupling_size_MHz": 99.6, "highest_NQR_line_MHz": 51.7}, "Br3": {"Vzz_1e21_V_per_m2": 12.4, "asymmetry": 0.07, "Vzz_axis": "at 12° to its shortest bond (to U)", "isotope": "79Br", "quadrupole_coupling_size_MHz": 92.6, "highest_NQR_line_MHz": 46.3}}}, "structure": {"cell": {"a": 12.398, "b": 8.853, "c": 10.871, "beta": 114.84}, "sites": [["Ga", "4e", 0, 0.4968, 0.25], ["U", "4a", 0, 0, 0], ["Br", "4e", 0, 0.1116, 0.25], ["Br", "8f", 0.0782, 0.2861, 0.9713], ["Br", "8f", 0.2288, 0.0936, 0.64]], "relaxed_in": "r²SCAN+U (U = 1 eV on uranium)", "starting_structure": "a calculated one from the Alexandria database"}, "ground_state": {"method": "r²SCAN+U", "program": "dft", "energy_above_hull_meV_per_atom": 148, "magnetic_order": "ferromagnetic", "kind_of_order_is_decided_in_this_method": false}, "notes_on_the_results": {"notes": ["In 10²¹ V/m², Vzz comes out as +12.3 (asymmetry 0.75) at U. That isn't given as a value, since the f shell may be partly filled, and this calculation can't be relied on for which of its orbitals are filled.", "By Löwdin's projections, Br1's p orbital along the axis of Vzz holds 1.66 electrons, and the two across it 1.82 each on average; Br2's p orbital along the axis of Vzz holds 1.64 electrons, and the two across it 1.82 each on average; Br3's p orbital along the axis of Vzz holds 1.65 electrons, and the two across it 1.81 each on average. These counts move charge from anions to cations, so they compare only between sites with like neighbours, and to about 0.03 electron. In our tests an imbalance of under 0.2 electron followed the gradient poorly.", "The remaining notes are on the crystal's structure and ground state.", "The magnetic order is undecided, since the lowest states are too close to rank with confidence.", "The gap depends on the order: in r²SCAN+U and on the same k-points, another state, with opposed spins and no net moment, has a gap that is 0.06 eV wider.", "The electrons with a U may settle in several states, and this is the lowest that a search found in this cell."]}, "run_times": {"this_property": ["r²SCAN+U single point with electric field gradients (14 atoms, 96 k-points, spin-polarised): 20 s on 16 vCPUs (AMD EPYC).", "r²SCAN+U single point (14 atoms, 96 k-points, spin-polarised): 21 s on 16 vCPUs (AMD EPYC).", "Together these used 11 vCPU-minutes."]}}